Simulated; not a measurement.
{"formula": "Fe5B3", "space_group": "I4/mcm", "property": "magnetic moments under pressure", "method": {"name": "r²SCAN, from cells of slightly less and more volume with the shape and atoms relaxed, at 0 K", "program": "dft", "known_error": "In our tests of r²SCAN on three strongly magnetic metals, the net moment's fall with pressure was within 12% of the measured one in two of them, but three times too small in YFe₂, and in 29 crystals whose d ln m/d ln V was 1 or more, another meta-GGA found no magnetic order in half, and typically differed by a factor of two in the rest."}, "notes": ["The remaining notes are on the crystal's structure and ground state.", "r²SCAN puts the magnetic metals Cr, Fe and Co too low in energy beside many of their compounds, so one that has been made can seem unstable, most of all where that element is among its competing phases.", "r²SCAN can give a metal moments that are too large, or that the real one lacks, and can choose the wrong order."], "structure": {"cell": {"a": 5.377, "c": 9.922}, "sites": [["Fe", "4c", 0, 0, 0], ["Fe", "16l", 0.1705, 0.6705, 0.1466], ["B", "4a", 0, 0, 0.25], ["B", "8h", 0.3819, 0.8819, 0]], "relaxed_in": "r²SCAN", "starting_structure": "a calculated one, made by putting other elements into a structure from the Materials Project or the Crystallography Open Database and relaxing it with the learned potential PET-OMat"}, "values": {"log_moment_slope_with_log_volume": 0.95, "hydrostatic_bulk_modulus_GPa": 228}, "ground_state": {"method": "r²SCAN", "program": "dft", "energy_above_hull_meV_per_atom": 12, "magnetic_order": "ferromagnetic"}, "notes_on_the_results": {"notes": ["With 2% less and more volume (steps of 0.02 in ln V), and the shape and atoms relaxed, in the same magnetic order, the pressure changes by +4.74 and −4.37 GPa, which is a bulk modulus of 228 GPa. Each 1% of volume changes a by 0.32% and c by 0.36%.", "The integral of the spin density's size, which is 1.66 μB per atom, changes by −1.93% when squeezed and by +1.86% when stretched, so d ln m/d ln V is 0.95. The net moment changes by −0.213 and +0.204 μB per formula unit."]}, "run_times": {"this_property": ["r²SCAN relaxation in a fixed cell, 7 runs (16 atoms, 600 k-points, spin-polarised): from 14 s (1 step) to 38 s (4 steps) on 16 vCPUs (AMD EPYC), summing to 3.0 min."]}}